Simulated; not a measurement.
{"formula": "ZrIrCuSn", "space_group": "F-43m", "property": "Mössbauer parameters", "of": {"nucleus": "119Sn"}, "method": {"name": "r²SCAN", "program": "dft", "known_error": "In our tests its isomer shifts missed 27 measured ones by 0.12 mm/s on average, and its splittings were typically a quarter off, and too large for tin(II)."}, "notes": ["The parameters are for atoms at rest. Velocities are for the γ ray of 23.87 keV.", "The isomer shift is against CaSnO₃ or SnO₂, from the density at the nucleus by a straight line that is fitted to the measured shifts of 27 sites. How well it ranks similar crystals hasn't been tested.", "The values leave out spin–orbit coupling.", "The remaining notes are on the crystal's structure and ground state.", "In an intermetallic compound, boride, carbide or silicide of a transition metal, the gap in r²SCAN can be too wide as well as too narrow."], "structure": {"cell": {"a": 6.468}, "sites": [["Zr", "4a", 0, 0, 0], ["Ir", "4c", 0.25, 0.25, 0.25], ["Cu", "4d", 0.75, 0.75, 0.75], ["Sn", "4b", 0.5, 0.5, 0.5]], "relaxed_in": "r²SCAN", "starting_structure": "a calculated one from the Open Quantum Materials Database"}, "values": {"sites": {"Sn": {"isomer_shift_mm_per_s": 1.2, "quadrupole_splitting_mm_per_s": 0}}}, "ground_state": {"method": "r²SCAN", "program": "dft", "energy_above_hull_meV_per_atom": 97, "magnetic_order": "none"}, "notes_on_the_results": {"notes": ["By Löwdin's projections, Sn's valence shell holds 1.33 s and 3.18 p electrons. These counts move charge from anions to cations, so they compare only between sites with like neighbours, and to about 0.03 electron. In a few test crystals an s electron was worth about +3.6 mm/s of shift, and a p electron −0.4."]}, "run_times": {"this_property": ["r²SCAN single point with electric field gradients (4 atoms, 8×8×8 k-mesh): 8 s on 4 vCPUs (Intel Xeon).", "r²SCAN single point (4 atoms, 8×8×8 k-mesh): 5 s on 4 vCPUs (AMD EPYC).", "Together these used 52 vCPU-seconds."]}}